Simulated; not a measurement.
{"series": "Core levels after adsorption of substituted benzenes on bare Rh(111)", "what_changes": "the substituent", "about": "These values are gathered from the members' own records, and the series may have further members that aren't given here. A pair of members is compared in the methods that have both. The methods disagree on it if two put it in opposite orders, each by more than any stated margin, and it's otherwise too close to tell if one is within that margin. Signs are counted likewise. A percentage is null where the mean size is within the margin. Agreement between methods doesn't show that they're right.", "quantities": [{"quantity": "C 1s binding energy from the Fermi level, in eV", "methods_and_checks": ["Plane-wave PAW DFT in VASP 6.6.1, as the difference of total energies with and without a core hole, corrected on a surface for the hole's periodic images. Each functional takes the same structure, which r²SCAN+rVV10 in our DFT code relaxed, mostly from a learned potential's proposal. Each element's binding energies are tied to one measured line, so the functionals' agreement on their size shows little, and it's their changes between members that test them. The runs have a frozen core, and on our test molecules r²SCAN's 2p shifts of Al, Si, P and S were on average 6 to 7% larger than all-electron PySCF's, by up to 0.6 eV, and some metals' were off by as large a share or more. A small shift whose initial- and final-state parts nearly cancel can be off by a larger one. A member with unlike atoms of an element gives the sort that its note names. Unless the quantity names an element, that atom can be of another element from one member to the next, as the one that binds comes first. Outside metals each face has its own zero, its vacuum level, so a change of binding energy between faces includes that of their potentials, and spectra wouldn't show it as it stands. Members can differ in their site and coverage, and their own records have the known errors."], "members": [{"member": "C6H6", "note": "1s of C in C6H6, bonded to H and 2 C, and to Rh of the surface; its sort is unchecked against measurements", "r²SCAN": 284.3, "RPBE": 284.3, "PBEsol": 284.36}, {"member": "aniline", "note": "1s of C in aniline, bonded to 2 C and N, and to Rh of the surface; its sort is unchecked against measurements", "r²SCAN": 285.71, "RPBE": 285.68, "PBEsol": 285.8}], "agreement": {"margin": 0.1, "all methods": {"on_each_member's_sign": {"agree": 2, "disagree": 0}, "on_each_pair's_order": {"agree": 1, "disagree": 0}}, "RPBE against r²SCAN": {"on_each_member's_sign": {"agree": 2, "disagree": 0}, "on_each_pair's_order": {"agree": 1, "disagree": 0}, "mean_difference": -0.015, "mean_absolute_difference_as_percent_of_the_mean_size": 0.0, "mean_absolute_difference_in_changes_between_members_as_percent_of_their_mean_size": 2.1}, "PBEsol against r²SCAN": {"on_each_member's_sign": {"agree": 2, "disagree": 0}, "on_each_pair's_order": {"agree": 1, "disagree": 0}, "mean_difference": 0.075, "mean_absolute_difference_as_percent_of_the_mean_size": 0.0, "mean_absolute_difference_in_changes_between_members_as_percent_of_their_mean_size": 2.1}}}, {"quantity": "shift of the named atom's line from the free molecule's, in eV", "methods_and_checks": ["Plane-wave PAW DFT in VASP 6.6.1, as the difference of total energies with and without a core hole, corrected on a surface for the hole's periodic images. Each functional takes the same structure, which r²SCAN+rVV10 in our DFT code relaxed, mostly from a learned potential's proposal. Each element's binding energies are tied to one measured line, so the functionals' agreement on their size shows little, and it's their changes between members that test them. The runs have a frozen core, and on our test molecules r²SCAN's 2p shifts of Al, Si, P and S were on average 6 to 7% larger than all-electron PySCF's, by up to 0.6 eV, and some metals' were off by as large a share or more. A small shift whose initial- and final-state parts nearly cancel can be off by a larger one. A member with unlike atoms of an element gives the sort that its note names. Unless the quantity names an element, that atom can be of another element from one member to the next, as the one that binds comes first. Outside metals each face has its own zero, its vacuum level, so a change of binding energy between faces includes that of their potentials, and spectra wouldn't show it as it stands. Members can differ in their site and coverage, and their own records have the known errors."], "members": [{"member": "C6H6", "note": "1s of C in C6H6, bonded to H and 2 C, and to Rh of the surface; counted from free C6H6's C bonded to H and 2 C; its sort is unchecked against measurements", "r²SCAN": -0.88, "RPBE": -0.96, "PBEsol": -0.76}, {"member": "aniline", "note": "1s of N in aniline, bonded to 2 H and C, and to Rh of the surface; counted from free aniline's N bonded to 2 H and C; its sort is unchecked against measurements", "r²SCAN": 0.14, "RPBE": 0.03, "PBEsol": 0.25}], "agreement": {"margin": 0.1, "all methods": {"on_each_member's_sign": {"agree": 1, "disagree": 0, "too_close_to_tell": 1}, "on_each_pair's_order": {"agree": 1, "disagree": 0}}, "RPBE against r²SCAN": {"on_each_member's_sign": {"agree": 1, "disagree": 0, "too_close_to_tell": 1}, "on_each_pair's_order": {"agree": 1, "disagree": 0}, "mean_difference": -0.095, "mean_absolute_difference_as_percent_of_the_mean_size": 18.6, "mean_absolute_difference_in_changes_between_members_as_percent_of_their_mean_size": 2.9}, "PBEsol against r²SCAN": {"on_each_member's_sign": {"agree": 2, "disagree": 0}, "on_each_pair's_order": {"agree": 1, "disagree": 0}, "mean_difference": 0.115, "mean_absolute_difference_as_percent_of_the_mean_size": 22.5, "mean_absolute_difference_in_changes_between_members_as_percent_of_their_mean_size": 1.0}}}, {"quantity": "shift from the substrate's own line, of a surface atom that the species has changed, in eV", "methods_and_checks": ["Plane-wave PAW DFT in VASP 6.6.1, as the difference of total energies with and without a core hole, corrected on a surface for the hole's periodic images. Each functional takes the same structure, which r²SCAN+rVV10 in our DFT code relaxed, mostly from a learned potential's proposal. Each element's binding energies are tied to one measured line, so the functionals' agreement on their size shows little, and it's their changes between members that test them. The runs have a frozen core, and on our test molecules r²SCAN's 2p shifts of Al, Si, P and S were on average 6 to 7% larger than all-electron PySCF's, by up to 0.6 eV, and some metals' were off by as large a share or more. A small shift whose initial- and final-state parts nearly cancel can be off by a larger one. A member with unlike atoms of an element gives the sort that its note names. Unless the quantity names an element, that atom can be of another element from one member to the next, as the one that binds comes first. Outside metals each face has its own zero, its vacuum level, so a change of binding energy between faces includes that of their potentials, and spectra wouldn't show it as it stands. Members can differ in their site and coverage, and their own records have the known errors."], "members": [{"member": "C6H6", "note": "3d5/2 of surface Rh bonded to 9 Rh, and to 2 C of the species; its sort is unchecked against measurements", "r²SCAN": -0.07, "RPBE": -0.08, "PBEsol": -0.1}, {"member": "aniline", "note": "3d5/2 of surface Rh bonded to 9 Rh, and to C of the species; its sort is unchecked against measurements", "r²SCAN": -0.37, "RPBE": -0.38, "PBEsol": -0.38}], "agreement": {"margin": 0.1, "all methods": {"on_each_member's_sign": {"agree": 1, "disagree": 0, "too_close_to_tell": 1}, "on_each_pair's_order": {"agree": 1, "disagree": 0}}, "RPBE against r²SCAN": {"on_each_member's_sign": {"agree": 1, "disagree": 0, "too_close_to_tell": 1}, "on_each_pair's_order": {"agree": 1, "disagree": 0}, "mean_difference": -0.01, "mean_absolute_difference_as_percent_of_the_mean_size": 4.5, "mean_absolute_difference_in_changes_between_members_as_percent_of_their_mean_size": 0.0}, "PBEsol against r²SCAN": {"on_each_member's_sign": {"agree": 1, "disagree": 0, "too_close_to_tell": 1}, "on_each_pair's_order": {"agree": 1, "disagree": 0}, "mean_difference": -0.02, "mean_absolute_difference_as_percent_of_the_mean_size": 9.1, "mean_absolute_difference_in_changes_between_members_as_percent_of_their_mean_size": 6.7}}}]}